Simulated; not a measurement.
{"formula": "CaInP", "space_group": "P4/nmm", "property": "optical response and colour of a metal", "method": {"name": "r²SCAN+rVV10", "program": "dft", "known_error": "In our tests on 21 metals, its reflectance near 633 nm missed the measured one by 4 percentage points in the median, but by 19 to 28 in copper, TiN and AuAl₂, and in an earlier test by 38 in VN."}, "notes": ["The spectrum is that of independent particles, without local fields or spin–orbit coupling. The free electrons' damping isn't calculated, but taken as 0.1 eV. The transitions between bands are smeared by 0.1 eV, and their lifetimes, which would smooth peaks and dips, are left out.", "A reflectance is a flat surface's at normal incidence, and the colour is that of its mirror reflection in daylight. They and ε are means over polarisations. The film is free-standing and has that mean ε, and the sunlight is AM1.5G. The sphere is far smaller than the wavelength, and a value for a range is a mean over photon energy. The dip is the lowest clear local minimum from 390 to 750 nm, and its place is only rough.", "The lowest plasmon is taken as the first energy at which ε₁ rises through zero with an ε₂ under 2, or under 5 if that zero is sharp. The strongest peak of energy loss can lie far higher. Over 8 eV ε₁ often grazes zero, so the plasmon can be many eV wide, and another zero could have counted. Its energy hasn't been tested against measurement."], "values": {"unscreened_plasma_energy_of_free_electrons_eV": 3.53, "least_unscreened_plasma_energy_over_polarisations_eV": 2.15, "polarisation_of_plasmon_and_onset": "across c", "lowest_plasmon_eV": 13.29, "interband_onset_eV": null, "reflectance_percent": {"450 nm": 34, "550 nm": 32, "633 nm": 35, "650 nm": 35}, "permittivity_at_633_nm": {"ε1": 4.3, "ε2": 8.5}, "dip_in_reflectance": {"wavelength_nm": 400, "reflectance_percent": 30}, "interband_ε2": {"0.5 eV": 6.4, "0.75 eV": 9.0, "1 eV": 11, "1.25 eV": 11, "1.5 eV": 9.4, "2 eV": 8.4, "3 eV": 7.1, "5 eV": 8.6}, "colour_CIELAB": {"L*": 64, "a*": 3, "b*": -1, "C*": 3}, "sunlight_absorbed_by_an_opaque_piece_percent": 59, "daylight_through_a_10_nm_film_percent": 48, "width_of_hyperbolic_range_eV": 0.23, "absorption_of_a_small_sphere_in_water_um2_per_um3": {"400 to 700 nm": 18, "700 to 1350 nm": 10}, "mean_interband_ε2_from_800_to_2500_nm": 10}, "structure": {"origin_choice": 2, "cell": {"a": 4.102, "c": 9.056}, "sites": [["Ca", "2c", 0.25, 0.25, 0.1538], ["In", "2c", 0.25, 0.25, 0.564], ["P", "2c", 0.25, 0.25, 0.8345]], "relaxed_in": "r²SCAN+rVV10", "starting_structure": "a calculated one, made by putting other elements into a structure from the Materials Project or the Crystallography Open Database and relaxing it with the learned potential PET-OMat"}, "ground_state": {"method": "r²SCAN+rVV10", "program": "dft", "energy_above_hull_meV_per_atom": 46, "magnetic_order": "none"}, "notes_on_the_results": {"notes": ["The free electrons' plasma energy is 3.53 eV (4.0 across c and 2.1 along c). The plasmon is given for light polarised across c, where the crystal conducts best. That polarisation's ε₁ first rises through zero at 1.58 eV, but with an ε₂ of 8.2 that is too damped to count as a plasmon. The lowest zero that is sharp, or has little loss, is the plasmon at 13.29 eV.", "Up to 8 eV, the mean ε₂ of the transitions between bands has local peaks of 11 at 1.2 eV and 13 at 4.1 eV. For light polarised across c, the ε₂ of the transitions between bands is already over 1 at 0.3 eV, the lowest energy that is looked at, so no onset is given. A clear window, in which it stays under 1 just above the plasmon, is looked for only where the plasmon lies under 5 eV.", "The absorption of a small sphere of it in water has no strong, clear peak between 0.5 and 5 eV, but rises to 49 μm² per μm³ by 5 eV. The sphere's plasmon needs ε₁ near −3.5 and a small ε₂.", "From 0.53 eV to 0.76 eV the crystal is hyperbolic: ε₁ is negative for one polarisation and positive for another, and in both larger in size than ε₂. The loss matters least at 0.58 eV, where ε is −31 + 18i across c and 8.9 + 5.3i along c. Its lower end is set by the positive ε₁, and just beyond it ε is 4.9 + 5.1i along c. Its upper end is set by the negative ε₁, and just beyond it ε is −13 + 13i across c."]}, "run_times": {"this_property": ["r²SCAN+rVV10 single point with independent-particle optics (6 atoms, 384 k-points, 192-point k-mesh for the optics, 83 bands, k·p interpolation between the k-points): 44 s on 4 vCPUs (AMD EPYC)."]}}